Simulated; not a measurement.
{"material": "amorphous SiO₂/largely crystalline HfO₂ with an oxide layer of 50% Li and 50% Nb", "family": "dipole layers between amorphous silica and largely crystalline hafnia", "design": {"dopant": "Li", "codopant": "Nb", "share": 50}, "added_cations_1e14_per_cm2": {"Li": 3.63, "Nb": 3.63}, "method": "Learned potentials made this structure. NEP89 quenched the two films, and PET-MAD relaxed them, and then, with every mass set to 25 u, melted the middle of the stack at 5000 K, held it at 3200 K for 4.5 ps, cooled it to 1400 K in 9 ps and then to 100 K, and relaxed it. r²SCAN at 500 eV (PAW, Γ point, dipole correction) then relaxed it for up to 12 steps, towards 0.12 eV/Å. Atoms tagged 0 stayed where the potentials put them, and those tagged 2 moved as one body. The undoped stacks' and crystalline oxides' values were calculated beforehand in the DFT code, with the same PAW files. A threshold shift is the vacuum step of a blank, which is the same stack with a layer of HfO₂, less this stack's.", "check_against_measurements": "This method missed its check: for six elements, differences between mean shifts were 0.32 V off, where 0.25 was allowed and predicting no change gives 0.44. That supports a large change's direction, and not its size. The other quantities are unchecked. No measured shift was compared for Li. No measured shift was compared for Nb.", "limits": "There is no silicon channel, gate metal or fixed charge, and the layer was put at the interface by hand. The potentials have no explicit long-range electrostatics. PET-MAD's energies favour large dipoles more than r²SCAN's do, so it probably exaggerates differences between layers. The slab's free faces can set its gap. The melt's height is fixed by an assumed volume for each oxide, which the added thickness mostly repeats.", "note": "This is one small glass. Its step scatters from glass to glass by 0.6 to 1.2 V, depending on the layer, so only the mean of many is a prediction. A state's shares are as the DFT code divides it among the atoms, and another division would give other shares.", "zero_of_the_shifts": "The blank only adds HfO₂ to HfO₂, which should shift nothing, yet its vacuum step lies 0.26 ± 0.05 V from that of the stack with no layer, for an unknown cause. So the zero of these shifts is unsure by about that much, and those from the blank were mostly more negative than the measured ones.", "threshold_shift_of_all_cells_V": {"mean": -0.575, "standard_error": 0.079, "cells": 125, "mean_from_the_stack_with_no_layer": -0.315}, "r2SCAN": {"vacuum_step_hafnia_less_silica_eV": -0.274, "slab_gap_eV": 3.022, "highest_filled_state_shares": {"Si": 0.0, "O": 0.94, "Hf": 0.06, "Nb": 0.0, "Li": 0.0}, "lowest_empty_state_shares": {"Si": 0.01, "O": 0.32, "Hf": 0.08, "Nb": 0.58, "Li": 0.01}, "threshold_shift_V": -0.887, "largest_force_left_eV_per_angstrom": 0.177, "dopants": {"Li": {"effective_coordination_number": 3.4, "oxygen_bond_angstrom": 1.954, "share_of_its_oxygens_on_Si": 0.29, "share_of_its_oxygens_on_Hf": 0.64}, "Nb": {"effective_coordination_number": 4.43, "oxygen_bond_angstrom": 1.902, "share_of_its_oxygens_on_Si": 0.25, "share_of_its_oxygens_on_Hf": 0.75}}, "Si_O_Si_bridges": 45, "oxygens_on_one_Si": 7, "O_O_bonds": 0}, "structure_from_the_learned_potentials": {"cell_angstrom": [10.5, 10.5, 29.0], "elements": "Si Si O O Si O Si O Si Si O O O O O O Si O O Si O O Si O O O O O Si O O O O Si O O Si Si O O Si O Si Si O O Si Si O O O O O O Si O O O O O O O Si O O Si O Si Si O O Si O O O O O O Hf O Hf O O O Hf O O O O O O O Hf O O Hf O O O Hf O Hf Hf Hf Hf O Hf O Hf Hf O Hf O O O O O Hf O O Hf Hf O O Hf Hf O O O O O O O O O Hf Hf O O O Hf O Hf Hf O Nb O O O O Li O Li Nb Li Li O Nb O O Nb O O O", "tags": "01010000111000011101111001001111111001100001110001010110001110011110111022211112211121111122122211112122122121122121211221212111121112221121111211111111111111111111", "positions_angstrom": [[4.026, 0.804, 6.269], [7.877, 3.586, 12.304], [7.85, 9.579, 5.423], [7.622, 6.517, 10.172], [6.425, 9.243, 6.181], [7.815, 1.216, 8.637], [9.622, 6.257, 6.098], [5.628, 2.714, 8.917], [4.741, 7.872, 11.003], [2.69, 2.612, 10.952], [1.031, 5.673, 11.859], [0.784, 2.546, 5.578], [5.471, 4.987, 5.63], [0.204, 5.222, 5.398], [9.85, 6.064, 7.717], [5.294, 7.677, 9.477], [6.82, 1.987, 9.772], [1.725, 9.836, 9.54], [6.724, 6.075, 7.69], [6.324, 6.422, 9.199], [10.279, 4.479, 9.854], [3.551, 3.824, 10.336], [0.214, 4.292, 11.404], [9.876, 7.841, 5.752], [8.093, 5.905, 5.589], [4.843, 9.381, 11.591], [2.8, 4.302, 5.518], [1.184, 4.244, 7.591], [7.3, 6.585, 11.779], [6.034, 0.971, 10.759], [1.559, 6.263, 9.317], [2.292, 1.792, 9.632], [7.243, 2.706, 13.468], [4.685, 3.994, 9.2], [5.57, 5.15, 9.829], [3.598, 0.368, 7.803], [8.024, 10.09, 8.547], [1.743, 6.779, 10.841], [5.736, 7.0, 11.934], [4.524, 2.376, 6.113], [1.084, 0.961, 5.882], [5.212, 10.276, 5.797], [9.383, 9.387, 5.993], [8.487, 9.262, 11.363], [9.503, 3.874, 12.358], [3.381, 1.996, 12.265], [1.238, 4.073, 5.979], [2.177, 0.593, 8.592], [4.113, 4.438, 7.77], [5.554, 0.633, 13.528], [6.049, 7.687, 5.782], [3.263, 7.206, 11.159], [2.629, 0.649, 5.401], [7.828, 9.231, 9.904], [5.906, 0.044, 12.084], [6.734, 9.429, 7.783], [9.28, 9.691, 7.598], [1.032, 0.646, 7.469], [7.611, 3.01, 10.77], [1.316, 3.151, 11.618], [0.825, 8.05, 11.179], [10.432, 10.447, 5.3], [4.257, 4.004, 6.213], [7.465, 10.025, 12.358], [7.339, 5.137, 12.479], [0.894, 9.636, 10.903], [9.83, 10.059, 10.96], [0.467, 5.274, 8.611], [0.814, 0.004, 13.621], [8.464, 7.77, 12.148], [1.502, 10.463, 12.124], [6.55, 6.152, 6.096], [5.656, 9.862, 22.888], [8.121, 8.442, 21.545], [3.106, 9.985, 23.001], [7.936, 7.658, 16.445], [2.718, 8.291, 17.614], [0.281, 1.215, 20.93], [0.216, 1.054, 18.77], [0.129, 10.013, 23.044], [9.957, 1.438, 22.691], [1.138, 1.499, 17.038], [0.369, 8.312, 20.969], [4.616, 6.137, 15.837], [9.724, 4.776, 22.558], [9.59, 7.229, 18.245], [5.888, 8.4, 17.745], [6.535, 1.825, 16.698], [4.315, 0.063, 18.604], [0.464, 4.846, 20.896], [3.217, 6.643, 22.929], [8.145, 4.59, 21.374], [5.736, 1.341, 18.847], [0.721, 3.102, 22.838], [8.59, 6.468, 23.019], [6.877, 10.047, 21.318], [9.464, 4.653, 18.524], [9.004, 4.097, 16.046], [4.214, 6.609, 19.095], [10.344, 2.442, 15.816], [5.685, 1.386, 21.082], [0.71, 8.407, 18.507], [4.36, 8.325, 22.44], [2.05, 3.098, 21.312], [9.417, 6.056, 16.534], [2.873, 8.352, 21.025], [1.762, 10.048, 21.395], [7.162, 9.862, 15.275], [4.412, 1.138, 22.692], [7.893, 8.434, 18.454], [7.307, 6.989, 19.613], [9.782, 8.117, 22.596], [0.53, 6.528, 22.9], [5.385, 8.615, 20.726], [2.951, 4.89, 21.084], [8.837, 1.368, 15.037], [5.938, 1.829, 23.7], [1.022, 4.846, 18.749], [7.069, 10.216, 19.318], [8.808, 3.048, 23.4], [7.086, 6.417, 21.502], [4.929, 4.841, 18.875], [8.196, 0.958, 21.97], [5.563, 4.986, 20.857], [4.48, 5.026, 22.594], [4.309, 8.573, 18.968], [4.5, 2.871, 18.947], [7.36, 2.666, 19.397], [1.406, 3.726, 15.17], [3.637, 3.102, 22.763], [1.604, 10.103, 19.318], [1.529, 6.662, 19.317], [2.979, 4.562, 17.733], [5.709, 6.854, 22.876], [2.89, 1.234, 21.171], [1.844, 6.552, 21.331], [2.746, 5.237, 15.853], [3.603, 4.34, 14.132], [6.169, 4.381, 23.38], [1.416, 2.908, 19.303], [8.458, 8.375, 14.48], [0.556, 8.739, 16.47], [5.727, 7.764, 15.838], [6.998, 2.895, 22.46], [2.064, 9.919, 14.476], [2.285, 8.523, 15.758], [4.205, 8.96, 15.45], [2.108, 6.918, 14.821], [9.627, 9.797, 18.635], [6.589, 4.739, 17.705], [3.997, 0.011, 14.446], [0.804, 1.579, 14.055], [0.628, 6.506, 13.657], [7.024, 1.222, 14.974], [2.87, 2.41, 17.974], [5.248, 5.467, 13.967], [0.855, 5.657, 16.838], [8.059, 3.55, 17.973], [9.285, 2.026, 17.63], [9.982, 9.612, 13.741], [2.699, 2.677, 14.012], [9.652, 6.778, 14.694], [6.768, 7.371, 14.166], [3.581, 1.746, 15.181]]}, "structure_after_r2SCAN": {"cell_angstrom": [10.5, 10.5, 29.0], "elements": "Si Si O O Si O Si O Si Si O O O O O O Si O O Si O O Si O O O O O Si O O O O Si O O Si Si O O Si O Si Si O O Si Si O O O O O O Si O O O O O O O Si O O Si O Si Si O O Si O O O O O O Hf O Hf O O O Hf O O O O O O O Hf O O Hf O O O Hf O Hf Hf Hf Hf O Hf O Hf Hf O Hf O O O O O Hf O O Hf Hf O O Hf Hf O O O O O O O O O Hf Hf O O O Hf O Hf Hf O Nb O O O O Li O Li Nb Li Li O Nb O O Nb O O O", "tags": "01010000111000011101111001001111111001100001110001010110001110011110111022211112211121111122122211112122122121122121211221212111121112221121111211111111111111111111", "positions_angstrom": [[4.026, 0.804, 6.269], [8.0, 3.549, 12.25], [7.85, 9.579, 5.423], [7.646, 6.476, 10.392], [6.425, 9.243, 6.181], [7.815, 1.216, 8.637], [9.622, 6.257, 6.098], [5.628, 2.714, 8.917], [4.856, 7.87, 11.03], [2.751, 2.573, 10.948], [1.252, 5.601, 11.772], [0.784, 2.546, 5.578], [5.471, 4.987, 5.63], [0.204, 5.222, 5.398], [9.85, 6.064, 7.717], [5.444, 7.667, 9.526], [6.843, 2.003, 9.748], [1.792, 9.746, 9.415], [6.724, 6.075, 7.69], [6.454, 6.388, 9.285], [10.347, 4.454, 9.856], [3.543, 3.818, 10.304], [0.341, 4.262, 11.385], [9.876, 7.841, 5.752], [8.093, 5.905, 5.589], [4.968, 9.394, 11.584], [2.8, 4.302, 5.518], [1.184, 4.244, 7.591], [7.358, 6.617, 12.109], [6.062, 0.98, 10.713], [1.597, 6.269, 9.239], [2.276, 1.759, 9.65], [7.521, 2.603, 13.45], [4.702, 4.008, 9.197], [5.608, 5.132, 9.837], [3.598, 0.368, 7.803], [8.024, 10.09, 8.547], [1.858, 6.762, 10.754], [5.773, 7.053, 12.065], [4.524, 2.376, 6.113], [1.084, 0.961, 5.882], [5.212, 10.276, 5.797], [9.383, 9.387, 5.993], [8.666, 9.26, 11.271], [9.594, 3.949, 12.326], [3.591, 1.933, 12.164], [1.238, 4.073, 5.979], [2.177, 0.593, 8.592], [4.113, 4.438, 7.77], [5.838, 0.593, 13.497], [6.049, 7.687, 5.782], [3.355, 7.233, 11.082], [2.629, 0.649, 5.401], [7.963, 9.162, 9.847], [6.066, 0.032, 12.014], [6.734, 9.429, 7.783], [9.28, 9.691, 7.598], [1.032, 0.646, 7.469], [7.708, 2.972, 10.732], [1.378, 3.07, 11.634], [0.905, 7.999, 11.116], [10.432, 10.447, 5.3], [4.257, 4.004, 6.213], [7.656, 10.104, 12.197], [7.274, 4.989, 12.476], [1.027, 9.572, 10.809], [9.999, 10.094, 10.913], [0.467, 5.274, 8.611], [1.375, -0.143, 13.499], [8.752, 7.828, 12.084], [1.822, 10.375, 11.935], [6.55, 6.152, 6.096], [6.358, 9.684, 22.666], [8.823, 8.265, 21.324], [3.808, 9.807, 22.78], [8.551, 7.442, 16.17], [3.365, 8.087, 17.404], [0.976, 1.04, 20.717], [0.841, 0.863, 18.581], [0.831, 9.835, 22.823], [10.659, 1.261, 22.47], [1.682, 1.305, 16.831], [1.065, 8.135, 20.748], [5.294, 5.966, 15.685], [10.426, 4.598, 22.337], [10.23, 7.087, 17.992], [6.525, 8.187, 17.477], [7.03, 1.511, 16.517], [4.955, -0.131, 18.39], [1.177, 4.66, 20.684], [3.919, 6.465, 22.707], [8.847, 4.413, 21.153], [6.367, 1.15, 18.644], [1.423, 2.924, 22.616], [9.292, 6.29, 22.798], [7.579, 9.869, 21.097], [10.15, 4.534, 18.368], [9.605, 3.938, 15.916], [4.876, 6.416, 18.933], [10.857, 2.256, 15.663], [6.387, 1.208, 20.861], [1.368, 8.225, 18.314], [5.062, 8.147, 22.218], [2.752, 2.92, 21.091], [10.072, 5.878, 16.342], [3.575, 8.174, 20.804], [2.464, 9.87, 21.173], [7.691, 9.582, 14.957], [5.114, 0.961, 22.471], [8.53, 8.259, 18.21], [7.982, 6.815, 19.373], [10.484, 7.94, 22.375], [1.232, 6.35, 22.679], [6.082, 8.438, 20.502], [3.653, 4.712, 20.863], [9.311, 1.239, 14.847], [6.64, 1.651, 23.478], [1.714, 4.655, 18.555], [7.717, 10.032, 19.08], [9.51, 2.87, 23.179], [7.788, 6.239, 21.28], [5.589, 4.644, 18.686], [8.898, 0.78, 21.749], [6.275, 4.794, 20.639], [5.182, 4.848, 22.372], [4.989, 8.369, 18.756], [5.126, 2.684, 18.784], [7.987, 2.515, 19.253], [1.961, 3.582, 15.043], [4.338, 2.925, 22.541], [2.249, 9.932, 19.091], [2.178, 6.487, 19.106], [3.652, 4.396, 17.563], [6.411, 6.677, 22.654], [3.592, 1.056, 20.949], [2.546, 6.374, 21.109], [3.411, 5.08, 15.712], [4.272, 4.056, 14.135], [6.87, 4.203, 23.158], [2.086, 2.711, 19.085], [9.148, 8.168, 14.267], [1.199, 8.587, 16.258], [6.37, 7.607, 15.57], [7.7, 2.718, 22.239], [2.673, 9.711, 14.219], [2.913, 8.331, 15.554], [4.829, 8.768, 15.251], [2.78, 6.72, 14.628], [10.266, 9.616, 18.422], [7.233, 4.534, 17.493], [4.488, -0.122, 14.486], [1.359, 1.402, 13.989], [1.321, 6.198, 13.588], [7.5, 0.998, 14.79], [3.535, 2.107, 17.748], [6.006, 4.853, 14.076], [1.511, 5.515, 16.663], [8.732, 3.426, 17.882], [9.846, 1.854, 17.48], [10.534, 9.502, 13.686], [3.247, 2.469, 14.037], [10.328, 6.59, 14.494], [7.445, 7.009, 13.836], [4.036, 1.527, 15.276]]}, "run_times": ["melt and quench of 2 cells with the learned potential PET-MAD, 64 runs (164 atoms): 2,127 to 5,883 s each on 4 vCPUs (AMD EPYC, Intel Xeon).", "r²SCAN relaxation, 125 runs (164 atoms): 100 to 627 s each on 16 vCPUs (AMD EPYC, Intel Xeon).", "HSE06 single point, 4 runs (164 atoms): 667 to 823 s each on 16 vCPUs (AMD EPYC, Intel Xeon)."]}